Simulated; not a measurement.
{"material": "amorphous Sn₅₆Zn₂₅In₁₉ oxide", "family": "amorphous oxide semiconductors", "design": {"base": "Sn", "second": "Zn", "second_percent": 25, "third": "In", "third_percent": 19, "fourth": null, "fourth_percent": 0}, "nominal_atomic_percent": {"In": 7.16, "O": 62.34, "Sn": 21.09, "Zn": 9.42}, "method": "One cell of this glass, which learned potentials quenched from the melt and DFT then relaxed. One cell's values scatter about the glass's. Springs kept the hot anions from pairing. So fast a quench leaves more disorder than a real glass has, and the composition may really crystallise or unmix. VASP then calculated the cells in r²SCAN+rVV10 at one k-point, without spin. A cell counts as relaxed if no force is over 0.15 eV/Å. A learned potential proposes how the ions follow a strain or a field, and directions in which it slides are pinned. That can leave one cell's modulus a fifth too high. The moduli are Voigt's averages, an upper bound. Neighbours are counted within 1.32 times the cation's usual distance to its three nearest anions, and their means are over the cations. The mean bond length averages each kind of bond's median. The formation energy is from the elements' crystals and molecules, whose runs had their own cutoff and k-meshes, with no correction. The electrons' responses are plain r²SCAN's. ε∞ is from our DFT code, by perturbation theory on a 3×3×3 mesh, with the cells as VASP had relaxed them. The ions' part of κ is VASP's, with Born charges from a finite field at one k-point. The spectrum is VASP's, of independent electrons on a 3×3×3 mesh, with the empty bands raised by HSE06's shift. Tauc's line is fitted where α is 30,000 to 200,000 per cm, and no gap is given where it ends well below the cells' lowest transitions. The index is at 633 nm, from our DFT code's ε∞, with that spectrum's dispersion.", "check_against_measurements": {"summary": "Against measurements on dense films and bulk glasses of oxides and oxynitrides, this method's mean error, and its root-mean-square error in a change, were: density 1% low and 5% (45 cases); Young's modulus 18% low and 21% (29 cases); index 1% high and 3% (34 cases); dielectric constant κ 3% low and 37% (76 cases); Tauc gap 13% low and 23% (31 cases, and 1 with no value). Over amorphous materials of all sorts, they were 1% high and 2% for 50 bond lengths, and 1% high and 13% for 53 coordination numbers. No formation energy or thermal conductivity was compared. Those cases had ε∞ from VASP's finite field at one k-point, so the index and κ with our DFT code's ε∞ haven't been compared with measurements.", "properties": {"density": {"bar": "met", "least_change_taken_as_resolved": "12%"}, "Young's modulus": {"bar": "missed, with an error in a change of 21% (23% among films), against a bar of 11% and 64% for predicting no change", "least_change_taken_as_resolved": "26%"}, "refractive index": {"bar": "missed, with an error in a change of 4.1% among films, against a bar of 3.5% and 19% for predicting no change", "least_change_taken_as_resolved": "7%"}, "dielectric constant κ": {"bar": "missed, with an error in a change of 37% (45% among films), against a bar of 15% and 90% for predicting no change", "least_change_taken_as_resolved": "57%"}, "mean bond length": {"bar": "missed, with an error in a change of 2.7% among films, against a bar of 2% and 22% for predicting no change", "least_change_taken_as_resolved": "4%"}, "mean coordination number": {"bar": "missed, with an error in a change of 13% (15% among films), against a bar of 10% and 69% for predicting no change", "least_change_taken_as_resolved": "17%"}}}, "atoms_in_the_cell": {"In": 6, "O": 61, "Sn": 21, "Zn": 10}, "density_g_per_cm3": 6.334, "youngs_modulus_gpa": 121.538, "mean_coordination": 5.405, "mean_bond_length_angstrom": 2.066, "formation_energy_ev_per_atom": -1.735, "static_dielectric_constant": 12.627, "refractive_index": 2.112, "bulk_modulus_gpa": 115.361, "shear_modulus_gpa": 45.884, "electronic_dielectric_constant": 4.229, "hse06_gap_between_levels_at_gamma_ev": 2.151, "failures": [], "structure_from_the_learned_potential": {"cubic_cell_side_angstrom": 10.803, "positions_angstrom": {"In": [[2.358, 2.814, 6.339], [1.5, 0.113, 1.609], [6.818, 10.58, 3.597], [10.268, 2.678, 8.855], [2.337, 7.425, 0.022], [5.215, 2.814, 8.613]], "O": [[7.894, 10.701, 10.584], [6.743, 4.557, 1.612], [7.728, 10.074, 7.398], [6.94, 6.32, 6.258], [9.928, 8.283, 9.254], [1.166, 7.429, 1.773], [3.556, 6.727, 9.054], [5.453, 1.491, 6.9], [8.811, 3.038, 2.799], [4.109, 9.627, 7.784], [4.107, 1.32, 9.551], [4.888, 0.483, 4.266], [1.719, 3.079, 8.366], [10.695, 1.228, 5.402], [6.573, 3.976, 7.411], [9.63, 6.697, 6.692], [2.953, 9.426, 0.776], [3.981, 4.011, 2.28], [1.941, 8.839, 9.101], [3.946, 8.581, 3.252], [10.606, 10.035, 0.598], [3.137, 2.694, 4.303], [8.999, 7.762, 1.696], [7.903, 0.903, 5.097], [6.701, 9.042, 2.138], [8.3, 3.95, 5.371], [6.147, 1.269, 2.069], [10.452, 0.604, 8.358], [6.807, 7.945, 8.461], [6.084, 5.679, 10.169], [8.522, 5.682, 9.046], [4.098, 6.821, 1.03], [6.031, 3.178, 4.276], [5.583, 9.037, 5.456], [0.741, 4.643, 2.384], [3.58, 4.076, 10.229], [3.119, 1.56, 1.516], [8.906, 2.807, 10.617], [10.232, 4.443, 7.718], [1.428, 6.359, 7.426], [1.271, 4.196, 5.238], [1.769, 0.452, 10.107], [1.206, 9.912, 3.433], [3.867, 4.078, 7.404], [10.456, 9.557, 6.303], [0.324, 1.702, 2.354], [4.208, 6.814, 6.355], [8.78, 10.745, 2.828], [1.077, 5.872, 9.986], [2.613, 0.733, 6.3], [5.245, 9.209, 10.279], [8.81, 5.932, 3.555], [6.336, 3.072, 10.298], [2.378, 8.825, 5.541], [2.972, 6.222, 3.931], [6.104, 6.232, 3.572], [0.716, 2.993, 10.651], [0.311, 7.076, 4.218], [8.506, 2.116, 7.451], [8.055, 8.622, 4.781], [9.513, 5.115, 0.849]], "Sn": [[2.483, 5.04, 8.665], [2.569, 2.309, 10.472], [4.6, 2.108, 2.998], [0.253, 9.894, 9.469], [4.73, 7.254, 4.522], [9.224, 0.392, 6.689], [7.014, 2.464, 5.996], [4.469, 10.66, 6.13], [3.547, 10.149, 9.684], [8.713, 9.638, 1.239], [7.778, 4.598, 10.598], [2.339, 4.369, 3.53], [8.355, 5.082, 7.044], [10.276, 3.243, 1.401], [10.44, 6.462, 8.657], [10.315, 6.351, 2.277], [1.181, 10.47, 5.373], [7.487, 4.432, 3.507], [4.893, 5.031, 0.831], [7.147, 8.313, 6.568], [2.011, 8.029, 3.545]], "Zn": [[7.566, 7.51, 3.152], [9.66, 1.461, 3.691], [2.857, 7.917, 7.348], [0.45, 5.763, 5.829], [9.809, 8.076, 5.216], [4.846, 8.733, 1.439], [7.148, 1.591, 0.442], [5.343, 7.321, 9.455], [7.033, 9.658, 9.271], [5.285, 5.385, 6.888]]}}, "structure_relaxed_by_dft": {"cubic_cell_side_angstrom": 10.805, "positions_angstrom": {"In": [[2.357, 2.813, 6.344], [1.497, 0.119, 1.61], [6.829, 10.59, 3.592], [10.272, 2.684, 8.865], [2.338, 7.424, 0.021], [5.22, 2.806, 8.609]], "O": [[7.9, 10.698, 10.578], [6.741, 4.545, 1.616], [7.728, 10.077, 7.396], [6.935, 6.321, 6.245], [9.933, 8.283, 9.247], [1.162, 7.438, 1.766], [3.561, 6.724, 9.053], [5.455, 1.484, 6.895], [8.815, 3.046, 2.807], [4.099, 9.635, 7.785], [4.114, 1.32, 9.556], [4.893, 0.473, 4.262], [1.719, 3.074, 8.375], [10.699, 1.231, 5.411], [6.576, 3.98, 7.418], [9.618, 6.707, 6.699], [2.954, 9.429, 0.778], [3.978, 4.007, 2.279], [1.939, 8.84, 9.101], [3.947, 8.581, 3.254], [10.61, 10.038, 0.594], [3.141, 2.684, 4.31], [9.007, 7.763, 1.686], [7.906, 0.909, 5.096], [6.703, 9.049, 2.136], [8.3, 3.956, 5.373], [6.151, 1.274, 2.068], [10.448, 0.61, 8.361], [6.816, 7.931, 8.452], [6.092, 5.686, 10.183], [8.524, 5.671, 9.058], [4.096, 6.829, 1.036], [6.028, 3.178, 4.278], [5.57, 9.017, 5.473], [0.74, 4.648, 2.389], [3.579, 4.085, 10.245], [3.128, 1.558, 1.519], [8.916, 2.799, 10.629], [10.228, 4.437, 7.711], [1.42, 6.353, 7.433], [1.28, 4.202, 5.243], [1.767, 0.462, 10.097], [1.205, 9.921, 3.436], [3.866, 4.069, 7.412], [10.458, 9.559, 6.321], [0.336, 1.711, 2.362], [4.169, 6.781, 6.333], [8.788, 10.763, 2.813], [1.073, 5.864, 9.993], [2.614, 0.732, 6.291], [5.248, 9.216, 10.271], [8.818, 5.94, 3.563], [6.351, 3.06, 10.283], [2.378, 8.827, 5.542], [2.975, 6.218, 3.9], [6.103, 6.225, 3.558], [0.722, 3.003, 10.663], [0.312, 7.084, 4.218], [8.492, 2.118, 7.461], [8.056, 8.642, 4.773], [9.506, 5.12, 0.854]], "Sn": [[2.483, 5.038, 8.669], [2.574, 2.312, 10.477], [4.602, 2.105, 3.003], [0.254, 9.897, 9.464], [4.725, 7.243, 4.516], [9.222, 0.4, 6.694], [7.012, 2.471, 5.995], [4.467, 10.656, 6.128], [3.55, 10.156, 9.687], [8.719, 9.639, 1.234], [7.776, 4.585, 10.605], [2.34, 4.359, 3.532], [8.349, 5.086, 7.047], [10.282, 3.248, 1.409], [10.441, 6.456, 8.656], [10.318, 6.355, 2.279], [1.176, 10.468, 5.379], [7.487, 4.443, 3.513], [4.894, 5.042, 0.84], [7.151, 8.313, 6.561], [2.012, 8.034, 3.538]], "Zn": [[7.568, 7.513, 3.146], [9.66, 1.474, 3.702], [2.861, 7.912, 7.35], [0.449, 5.772, 5.82], [9.811, 8.081, 5.223], [4.854, 8.743, 1.438], [7.163, 1.588, 0.447], [5.35, 7.325, 9.459], [7.034, 9.657, 9.261], [5.283, 5.391, 6.901]]}}, "run_times": ["r²SCAN response to a field in our DFT code, 4 runs (98 to 101 atoms): 27 to 35 s each on one H100."]}